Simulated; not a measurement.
{"material": "amorphous Si₅₆B₂₀La₁₄Y₁₀ oxide", "family": "silicate glasses and oxynitrides", "design": {"base": "Si", "second": "Y", "second_percent": 10, "third": "B", "third_percent": 20, "fourth": "La", "fourth_percent": 14, "nitrogen": 0}, "nominal_atomic_percent": {"B": 7.19, "La": 5.04, "O": 64.03, "Si": 20.14, "Y": 3.6}, "method": "One cell of this glass, which learned potentials quenched from the melt and DFT then relaxed. One cell's values scatter about the glass's. Springs kept the hot anions from pairing. So fast a quench leaves more disorder than a real glass has, and the composition may really crystallise or unmix. VASP then calculated the cells in r²SCAN+rVV10 at one k-point, without spin. A cell counts as relaxed if no force is over 0.15 eV/Å. A learned potential proposes how the ions follow a strain or a field, and directions in which it slides are pinned. That can leave one cell's modulus a fifth too high. The moduli are Voigt's averages, an upper bound. Neighbours are counted within 1.32 times the cation's usual distance to its three nearest anions, and their means are over the cations. The mean bond length averages each kind of bond's median. The formation energy is from the elements' crystals and molecules, whose runs had their own cutoff and k-meshes, with no correction. The electrons' responses are plain r²SCAN's. The spectrum is of independent electrons on a finer mesh, with the empty bands raised by HSE06's shift. Tauc's line is fitted where α is 30,000 to 200,000 per cm, and no gap is given where it ends well below the cells' lowest transitions. The index is at 633 nm, from ε∞ in a finite field, with that spectrum's dispersion.", "check_against_measurements": {"summary": "Against measurements on dense films and bulk glasses of oxides and oxynitrides, this method's mean error, and its root-mean-square error in a change, were: density 1% low and 5% (45 cases); Young's modulus 18% low and 21% (29 cases); index 1% high and 3% (34 cases); dielectric constant κ 3% low and 37% (76 cases); Tauc gap 13% low and 23% (31 cases, and 1 with no value). Over amorphous materials of all sorts, they were 1% high and 2% for 50 bond lengths, and 1% high and 13% for 53 coordination numbers. No formation energy or thermal conductivity was compared.", "properties": {"density": {"bar": "met", "least_change_taken_as_resolved": "12%"}, "Young's modulus": {"bar": "missed, with an error in a change of 21% (23% among films), against a bar of 11% and 64% for predicting no change", "least_change_taken_as_resolved": "26%"}, "refractive index": {"bar": "missed, with an error in a change of 4.1% among films, against a bar of 3.5% and 19% for predicting no change", "least_change_taken_as_resolved": "7%"}, "dielectric constant κ": {"bar": "missed, with an error in a change of 37% (45% among films), against a bar of 15% and 90% for predicting no change", "least_change_taken_as_resolved": "57%"}, "Tauc gap": {"bar": "missed, with an error in a change of 23%, against a bar of 9% and 39% for predicting no change", "least_change_taken_as_resolved": "26%"}, "mean bond length": {"bar": "missed, with an error in a change of 2.7% among films, against a bar of 2% and 22% for predicting no change", "least_change_taken_as_resolved": "4%"}, "mean coordination number": {"bar": "missed, with an error in a change of 13% (15% among films), against a bar of 10% and 69% for predicting no change", "least_change_taken_as_resolved": "17%"}}}, "atoms_in_the_cell": {"B": 7, "La": 5, "O": 64, "Si": 20, "Y": 4}, "density_g_per_cm3": 3.316, "youngs_modulus_gpa": 69.016, "mean_coordination": 4.472, "mean_bond_length_angstrom": 1.869, "formation_energy_ev_per_atom": -3.11, "static_dielectric_constant": 8.158, "refractive_index": 1.642, "tauc_gap_ev": 6.613, "bulk_modulus_gpa": 56.856, "shear_modulus_gpa": 26.592, "electronic_dielectric_constant": 2.657, "hse06_gap_between_levels_at_gamma_ev": 5.732, "failures": [], "structure_from_the_learned_potential": {"cubic_cell_side_angstrom": 11.112, "positions_angstrom": {"B": [[4.967, 5.209, 6.986], [7.523, 5.405, 9.017], [4.6, 9.012, 6.295], [5.451, 9.338, 1.684], [1.413, 3.775, 1.279], [1.766, 7.943, 9.974], [3.735, 6.545, 10.764]], "La": [[1.322, 7.64, 6.65], [9.392, 9.413, 5.682], [2.381, 0.785, 2.184], [0.532, 4.563, 8.824], [9.606, 1.686, 0.532]], "O": [[2.516, 3.042, 0.571], [1.952, 5.285, 7.117], [1.046, 7.1, 9.211], [0.53, 4.364, 0.296], [7.679, 6.7, 9.366], [2.016, 4.771, 2.112], [3.444, 8.525, 6.696], [5.855, 8.539, 6.747], [2.898, 0.051, 11.048], [1.685, 10.037, 3.124], [5.399, 9.709, 0.392], [10.003, 5.664, 10.11], [10.651, 2.443, 9.56], [1.068, 0.295, 9.032], [2.857, 3.193, 5.796], [4.008, 6.286, 2.805], [8.187, 7.188, 6.587], [6.332, 2.364, 8.333], [6.026, 6.002, 7.208], [4.625, 2.969, 10.182], [9.066, 4.014, 0.967], [6.361, 6.892, 4.673], [1.684, 7.402, 2.723], [0.715, 2.689, 1.993], [6.434, 3.079, 3.311], [6.646, 5.998, 2.409], [9.476, 2.012, 2.856], [8.855, 8.143, 0.423], [7.551, 0.606, 10.269], [2.102, 5.611, 4.587], [9.587, 0.303, 8.498], [4.722, 10.013, 5.33], [4.808, 9.883, 2.744], [2.348, 0.729, 5.822], [10.537, 8.702, 7.425], [4.947, 1.423, 1.676], [4.602, 4.301, 7.943], [10.86, 11.007, 5.614], [0.658, 2.026, 4.409], [3.286, 5.268, 10.503], [1.204, 9.15, 10.323], [6.584, 4.649, 9.717], [7.197, 0.15, 7.504], [8.213, 4.806, 8.005], [10.372, 5.923, 7.241], [10.307, 6.292, 1.564], [6.342, 8.301, 1.915], [4.01, 1.782, 3.959], [0.375, 0.268, 0.481], [8.432, 4.872, 5.385], [6.305, 0.553, 3.88], [7.017, 9.173, 4.118], [10.432, 4.281, 3.677], [4.276, 5.351, 5.844], [8.065, 9.359, 9.177], [4.846, 4.298, 1.305], [3.061, 7.66, 10.428], [4.936, 1.496, 6.355], [4.952, 6.695, 0.349], [0.3, 1.923, 7.13], [10.645, 8.844, 2.222], [0.211, 8.353, 4.698], [8.6, 7.472, 3.102], [4.839, 0.187, 8.657]], "Si": [[8.877, 5.599, 6.708], [2.751, 4.788, 5.831], [2.401, 6.005, 3.034], [5.736, 10.181, 4.094], [3.57, 1.763, 5.54], [10.821, 2.805, 3.33], [10.934, 1.222, 8.543], [5.603, 3.599, 9.004], [6.982, 7.584, 3.313], [9.585, 7.716, 1.795], [5.165, 5.803, 1.792], [5.516, 1.81, 3.15], [3.803, 3.89, 0.154], [10.173, 5.086, 0.494], [5.773, 0.974, 7.651], [0.744, 1.108, 5.75], [6.577, 7.195, 6.251], [0.824, 8.704, 3.232], [8.063, 10.965, 8.915], [1.415, 10.782, 10.501]], "Y": [[5.075, 0.617, 10.724], [8.261, 4.255, 3.303], [9.784, 7.717, 9.175], [6.871, 8.188, 10.698]]}}, "structure_relaxed_by_dft": {"cubic_cell_side_angstrom": 11.074, "positions_angstrom": {"B": [[4.986, 5.15, 6.931], [7.504, 5.382, 9.018], [4.588, 9.002, 6.327], [5.388, 9.308, 1.698], [1.404, 3.767, 1.273], [1.742, 7.912, 9.953], [3.725, 6.536, 10.726]], "La": [[1.306, 7.595, 6.626], [9.336, 9.391, 5.632], [2.357, 0.8, 2.179], [0.548, 4.552, 8.805], [9.494, 1.656, 0.532]], "O": [[2.5, 3.029, 0.551], [2.014, 5.276, 7.125], [1.039, 7.06, 9.178], [0.533, 4.384, 0.302], [7.616, 6.681, 9.375], [2.027, 4.744, 2.122], [3.437, 8.491, 6.716], [5.859, 8.536, 6.762], [2.856, 0.033, 11.013], [1.693, 10.025, 3.151], [5.322, 9.681, 0.407], [9.941, 5.643, 10.07], [10.63, 2.448, 9.546], [1.079, 0.294, 8.989], [2.828, 3.176, 5.765], [4.015, 6.267, 2.805], [8.174, 7.166, 6.588], [6.34, 2.275, 8.344], [5.997, 5.995, 7.199], [4.594, 2.935, 10.123], [9.021, 3.997, 0.983], [6.349, 6.89, 4.676], [1.698, 7.392, 2.687], [0.701, 2.683, 1.975], [6.393, 3.1, 3.277], [6.65, 5.992, 2.407], [9.444, 1.968, 2.865], [8.811, 8.151, 0.427], [7.502, 0.557, 10.223], [2.097, 5.623, 4.587], [9.565, 0.325, 8.475], [4.716, 10.021, 5.367], [4.744, 9.842, 2.772], [2.357, 0.711, 5.812], [10.479, 8.672, 7.381], [4.934, 1.418, 1.635], [4.644, 4.21, 7.865], [10.807, 10.992, 5.61], [0.684, 2.007, 4.379], [3.287, 5.256, 10.444], [1.143, 9.107, 10.29], [6.585, 4.579, 9.704], [7.213, 0.125, 7.423], [8.203, 4.806, 7.995], [10.369, 5.886, 7.195], [10.243, 6.276, 1.569], [6.306, 8.288, 1.923], [3.989, 1.788, 3.928], [0.324, 0.259, 0.472], [8.385, 4.857, 5.372], [6.27, 0.57, 3.847], [6.982, 9.169, 4.113], [10.4, 4.262, 3.668], [4.306, 5.285, 5.777], [8.06, 9.313, 9.113], [4.847, 4.287, 1.278], [3.038, 7.656, 10.418], [4.936, 1.513, 6.328], [4.947, 6.683, 0.346], [0.324, 1.943, 7.109], [10.632, 8.836, 2.195], [0.201, 8.318, 4.668], [8.582, 7.508, 3.113], [4.854, 0.078, 8.573]], "Si": [[8.862, 5.579, 6.686], [2.762, 4.773, 5.808], [2.404, 5.994, 3.025], [5.692, 10.167, 4.1], [3.564, 1.758, 5.517], [10.785, 2.783, 3.317], [10.912, 1.236, 8.517], [5.613, 3.538, 8.968], [6.96, 7.58, 3.312], [9.553, 7.716, 1.791], [5.168, 5.788, 1.784], [5.484, 1.823, 3.111], [3.794, 3.872, 0.135], [10.121, 5.071, 0.493], [5.773, 0.92, 7.591], [0.758, 1.108, 5.733], [6.561, 7.186, 6.257], [0.836, 8.685, 3.215], [8.048, 10.915, 8.857], [1.371, 10.733, 10.468]], "Y": [[4.996, 0.591, 10.645], [8.227, 4.253, 3.302], [9.743, 7.703, 9.137], [6.836, 8.211, 10.651]]}}, "run_times": ["melt and quench on the learned potential PET-MAD-S 1.6 (with VASP's single points, to correct its pressure), 6 runs (100 to 103 atoms): 6,202 to 6,878 s each on 4 vCPUs (AMD EPYC).", "r²SCAN+rVV10 relaxation in VASP, 6 runs (100 to 103 atoms): 503 to 4,855 s each on 16 vCPUs (AMD EPYC, Intel Xeon).", "r²SCAN response to a field in VASP, 4 runs (100 atoms): 1,839 to 2,749 s each on 16 vCPUs (AMD EPYC, Intel Xeon).", "r²SCAN+rVV10 force constants in VASP, 4 runs (100 atoms): 648 to 889 s each on 16 vCPUs (AMD EPYC, Intel Xeon).", "r²SCAN+rVV10 elastic constants in VASP, 6 runs (100 to 103 atoms): 1,051 to 1,396 s each on 16 vCPUs (AMD EPYC).", "HSE06 levels in VASP, 4 runs (100 atoms): 211 to 278 s each on 16 vCPUs (AMD EPYC).", "r²SCAN optical spectrum in VASP, 4 runs (100 atoms): 696 to 1,538 s each on 16 vCPUs (AMD EPYC).", "r²SCAN response to a field in VASP (again, by damped steps, as the Born charges had missed their sum rule), 2 runs (100 atoms): 1,591 to 5,753 s each on 16 vCPUs (AMD EPYC, Intel Xeon)."]}